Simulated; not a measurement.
{"formula": "TbV4Fe8", "space_group": "I4/mmm", "property": "surface energy and work function", "of": {"face": "(1 0 0)", "terminations": ["V, with Fe at 0.74 Å beneath it as cut", "TbV2Fe2, with V at 1.22 Å beneath it as cut"]}, "method": {"name": "r²SCAN on a slab", "program": "our DFT code", "known_error": "In our r²SCAN tests on four faces of Fe and Ni, work functions were 0.25 to 1.0 eV too low, and Fe's mean surface energy matched measurement; other magnets' are untested."}, "notes": ["The slab was started in the crystal's magnetic order, and no other was tried at the face.", "The surface stress is rough: in our test on one face of a metal, it went from 0.8 to 1.9 N/m with the mesh and the thickness.", "The moments are sizes, for each element's outermost atoms, however deep those lie. Each is within a sphere whose radius is about 0.4 of its atom's shortest bond, so a change in that bond at the face changes the value by that alone.", "The slab's two sides differ, so its energy and stress are their means, and any pair of numbers is in the order of the terminations.", "The slab is bare and stoichiometric. A learned potential (PET-OMat) chose its cut and starting positions, from which r²SCAN relaxed it, with its middle held. A reconstruction may have been missed, and no other thickness was tried.", "The remaining notes are on the crystal's structure and ground state.", "Tb is calculated as trivalent, with its 4f electrons held in the core, so their moment and levels are left out. Its PAW file is pslibrary's, regenerated with an added f projector that was set by agreement with VASP.", "r²SCAN puts the magnetic metals Cr, Fe and Co too low in energy beside many of their compounds, so one that has been made can seem unstable, most of all where that element is among its competing phases.", "r²SCAN can give a metal moments that are too large, or that the real one lacks, and can choose the wrong order."], "structure": {"cell": {"a": 8.618, "c": 4.745}, "sites": [["Tb", "2a", 0, 0, 0], ["V", "8i", 0.3581, 0, 0], ["Fe", "8f", 0.25, 0.25, 0.25], ["Fe", "8j", 0.2727, 0.5, 0]], "relaxed_in": "r²SCAN", "starting_structure": "a calculated one from the Materials Project", "slab": {"atoms": 39, "thickness_A": 12.9, "surface_cell": {"a": 4.74, "b": 8.62, "gamma": 90.0}}}, "values": {"mean_surface_energy_J_per_m2": 2.31, "work_function_eV": [4.26, 4.14], "mean_tensile_surface_stress_averaged_over_directions_N_per_m": 0.1, "outer_atoms_move_out_from_slab_middle_A": [{"V": -0.04}, {"Tb": -0.05, "V": -0.08, "Fe": -0.08}], "moment_within_spheres_of_topmost_atoms_μB": [{"V": 2.53, "Fe": 2.94}, {"V": 2.19, "Fe": 2.84}], "their_moment_within_spheres_in_the_crystal_μB": [{"V": 1.38, "Fe": 2.57}, {"V": 1.38, "Fe": 2.57}]}, "ground_state": {"method": "r²SCAN", "program": "our DFT code", "energy_above_hull_meV_per_atom": 76, "magnetic_order_without_4f_moments": "ferrimagnetic"}, "notes_on_the_results": {"notes": ["The cut breaks 19.6 V–Fe (2.63 to 2.65 Å), 14.7 Fe–Fe (2.47 to 2.77 Å), 14.7 Tb–Fe (3.08 to 3.27 Å), 12.2 V–V (2.45 to 2.94 Å) and 2.4 Tb–V (3.09 Å) bonds per nm², for the two new faces together.", "Another cut of this face gives 2.38 J/m², as the mean of its two sides."]}, "run_times": {"this_property": ["The learned potential PET-OMat, first guess at the structure, which DFT may not use (13 atoms): 9 s on 4 vCPUs (Intel Xeon).", "The learned potential PET-OMat, screening and relaxations of candidate slabs, 3 runs (at most 96 atoms): from 66 s (1 face) to 3.2 min (12 faces) on 16 vCPUs (AMD EPYC), summing to 5.6 min.", "Our DFT code, r²SCAN relaxation in a fixed cell, 5 runs (spin-polarised, cell with vacuum): from 2.0 min (26 atoms, 64 k-points, 5 steps) to 15 min (78 atoms, 20 k-points, 8 steps) on 16 vCPUs (AMD EPYC), summing to 30 min.", "Our DFT code, r²SCAN single point, 9 runs (spin-polarised): from 94 s (13 atoms, 1,296 k-points) to 10 min (78 atoms, 42 k-points, cell with vacuum) on 16 vCPUs (AMD EPYC), summing to 34 min.", "Together these used 19 vCPU-hours.", "These runs were for 5 cuts of its faces together."]}}